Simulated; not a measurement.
{"formula": "Ba2SiO4", "space_group": "Pnma", "property": "an insulator's gap by self-consistent GW, the same whatever the starting functional", "method": {"name": "QSGW, starting from the crystal as relaxed in r²SCAN", "program": "VASP 6.6.1; our DFT code", "as_run": ["QSGW, by VASP on top of our DFT code's G₀W₀, on the structure that r²SCAN relaxed in our DFT code, without spin–orbit coupling or phonons. Starting from HSE06, the levels and orbitals are iterated in both G and the screening."], "by_quantity": ["band gap, least direct gap: QSGW"], "in_general": "Quasiparticle self-consistent GW iterates the levels and orbitals until they reproduce themselves, so it doesn't depend on the starting functional. Its screening lacks the attraction between electrons and holes and is too weak, so its gaps were 0.55 eV wider than measured ones on average over 154 crystals (Großmann and colleagues, 2025). Spin–orbit coupling and phonons, which both narrow gaps, are left out. Our DFT code calculates the first step and VASP the further cycles. Our own scripts extrapolate the first step in plane waves and k-points, add the cycles' change, corrected for their coarse mesh, and interpolate onto denser bands."}, "notes": ["QSGW, by VASP on top of our DFT code's G₀W₀, on the structure that r²SCAN relaxed in our DFT code, without spin–orbit coupling or phonons. Starting from HSE06, the levels and orbitals are iterated in both G and the screening."], "caution": "Some of these results are doubtful; see the notes after them.", "structure": {"cell": {"a": 7.521, "b": 5.802, "c": 10.257}, "sites": [["Ba", "4c", 0.0086, 0.25, 0.1943], ["Ba", "4c", 0.3389, 0.25, 0.9155], ["Si", "4c", 0.272, 0.25, 0.5794], ["O", "4c", 0.194, 0.25, 0.4291], ["O", "4c", 0.4886, 0.25, 0.584], ["O", "8d", 0.1929, 0.0189, 0.6499]], "relaxed_in": "r²SCAN", "starting_structure": "a calculated one from the Materials Project"}, "values": {"band_gap_by_QSGW_in_eV": 8.99, "least_direct_gap_by_QSGW_in_eV": 8.99}, "notes_on_the_results": {"notes": ["Band gap by QSGW: 8.99 eV, direct, at Γ. Other k-points, in another valley or along a flat band, lie so near an edge in energy that whether the gap is direct is too close to tell. Taken at face value, the valence band is 0.02 eV lower at the zone-boundary point k = (0, 0.5, 0.5) than at Γ. Here k is in the reciprocal axes of the conventional cell.", "Between the two edge states HSE06 gives a gap of 6.42 eV, one step of GW from it gives 7.87 and QSGW gives 8.99."], "on_the_method": {"caveats": ["The numerical error is about ±0.16 eV, its largest part from the first step's extrapolations."], "uncertainty_of_the_calculation": {"band gap": "0.16 eV"}}}, "run_times": {"this_calculation": ["Our DFT code, G₀W₀@HSE06 quasiparticle energies with their ground state, 2 runs (28 atoms, 1,112 bands, 100 eV screening cutoff): 18 min (8 k-points) and 2.1 h (16 k-points) on 16 vCPUs (AMD EPYC).", "Our DFT code, G₀W₀@r²SCAN quasiparticle energies with their ground state (28 atoms, 2 k-points, 1,112 bands, 100 eV screening cutoff): 3.6 min on 4 vCPUs (Intel Xeon).", "Our DFT code, G₀W₀@r²SCAN quasiparticle energies with their ground state, 2 runs (28 atoms, 2 k-points): 71 s (1,190 bands, 105 eV screening cutoff) and 7.9 min (2,250 bands, 165 eV screening cutoff) on 16 vCPUs (AMD EPYC).", "Our DFT code, G₀W₀@r²SCAN quasiparticle energies with their ground state (28 atoms, 2 k-points, 4,357 bands, 260 eV screening cutoff): 13 min on 60 vCPUs (AMD EPYC).", "Our DFT code, r²SCAN single point with band energies (28 atoms, 24 k-points, bands at 2 k-points): 43 s on 4 vCPUs (Intel Xeon)."]}}